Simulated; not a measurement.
{"formula": "Sr5SiO4Br6", "space_group": "C2/c", "property": "relaxed structure and formation energy", "method": {"name": "r²SCAN", "program": "dft", "known_error": "On oxides and halides in our tests, it missed measured formation enthalpies by 0.07 eV per atom and volumes by 1% on average. Its competing phases and elements may have used any of our builds. Put on one zero, their energies agreed within 0.13 meV per atom in nine of ten, but about one magnetic run in fifty ended in another state."}, "notes": ["A learned potential took the relaxation's first steps, and DFT finished it. No distortion of lower symmetry was looked for, except any that an order of spins or orbitals brings, so the crystal may be unstable against one.", "The hull is built from a list of measured and predicted phases of these elements, in the same method. Most of those were relaxed by a learned potential and then loosely by DFT, which in a few left the potential's cell as it was.", "A label such as Sr1 counts that element's sites, in the structure's order.", "Our list of phases has no other structure of this formula, so none was compared.", "The gap in r²SCAN is typically 20 to 30% too narrow, by our tests."], "structure": {"cell": {"a": 9.433, "b": 14.635, "c": 11.501, "beta": 104.13}, "sites": [["Sr", "4e", 0, 0.7092, 0.25], ["Sr", "8f", 0.0595, 0.1195, 0.487], ["Sr", "8f", 0.168, 0.4198, 0.1342], ["Si", "4e", 0, 0.9226, 0.25], ["O", "8f", 0.0778, 0.0211, 0.8716], ["O", "8f", 0.1216, 0.1452, 0.7138], ["Br", "4c", 0.25, 0.25, 0], ["Br", "4e", 0, 0.2481, 0.25], ["Br", "8f", 0.1274, 0.3526, 0.5466], ["Br", "8f", 0.1882, 0.4659, 0.8584]], "relaxed_in": "r²SCAN", "before_relaxation": {"source": "a guess, made by putting other elements into another crystal's structure, and relaxing or resizing it with learned potentials", "space_group": "C2/c", "cell": {"a": 9.449, "b": 14.657, "c": 11.466, "beta": 103.94}, "sites": [["Sr", "4e", 0, 0.7087, 0.25], ["Sr", "8f", 0.0585, 0.1195, 0.4862], ["Sr", "8f", 0.1691, 0.419, 0.134], ["Si", "4e", 0, 0.9219, 0.25], ["O", "8f", 0.0775, 0.022, 0.8719], ["O", "8f", 0.1211, 0.1458, 0.7131], ["Br", "4c", 0.25, 0.25, 0], ["Br", "4e", 0, 0.2462, 0.25], ["Br", "8f", 0.1265, 0.3532, 0.5451], ["Br", "8f", 0.1894, 0.4649, 0.8576]]}}, "values": {"formation_energy_eV_per_atom": -2.81, "energy_above_hull_meV_per_atom": 0, "cohesive_energy_eV_per_atom": 4.87, "band_gap_eV": 5.03, "gap_is_direct": true, "least_direct_gap_eV": 5.03, "density_g_per_cm3": 4.36, "volume_Å3_per_atom": 24.06, "magnetic_order": "none", "dimensions_of_bonding": 3, "is_polar": false, "nearest_neighbours_Å": {"Si–O": 1.63, "Sr–O": 2.48, "Sr–Br": 3.02}, "neighbours": {"Sr1": "2 O at 2.50 Å (63° apart), 6 Br (2 at 3.02, 2 at 3.19 and 2 at 3.30 Å) and 1 Si at 3.12 Å", "Sr2": "3 O (1 at 2.48, 1 at 2.56 and 1 at 2.73 Å), 6 Br at 3.10 to 3.67 Å and 1 Si at 3.27 Å", "Sr3": "2 O at 2.49 and 2.56 Å (64° apart), 7 Br at 3.04 to 3.77 Å and 1 Si at 3.09 Å", "Si": "4 O (2 at 1.63 and 2 at 1.65 Å) [SiO₄ tetrahedron, angles 106 to 119°]", "O1 and O2": "1 Si at 1.63 to 1.65 Å and 3 Sr at 2.48 to 2.73 Å", "Br1": "6 Sr (2 at 3.12, 2 at 3.30 and 2 at 3.52 Å)", "Br2": "4 Sr (2 at 3.25 and 2 at 3.41 Å)", "Br3": "5 Sr at 3.02 to 3.51 Å", "Br4": "6 Sr at 3.04 to 3.77 Å"}, "shortest_distances_of_other_pairs_Å": {"Sr–Sr": 3.71}, "lowest_mixture_of_other_formulas": [{"formula": "SrBr2", "space_group": "Pnma", "share_of_atoms": 0.562, "formation_energy_eV_per_atom": -2.42, "structure_is_from": "the Materials Project"}, {"formula": "Sr2SiO4", "space_group": "P2_1/c", "share_of_atoms": 0.438, "formation_energy_eV_per_atom": -3.296, "structure_is_from": "the Materials Project"}], "energy_above_that_mixture_meV_per_atom": -7}, "notes_on_the_results": {"notes": ["Through its 2 O and 6 Br, Sr1 shares faces with 6 Sr, edges with 4 Sr and 1 Si, and corners with 6 Sr. Through its 3 O and 6 Br, Sr2 shares faces with 5 Sr, edges with 4 Sr and 1 Si, and corners with 8 Sr and 1 Si. Through its 2 O and 7 Br, Sr3 shares faces with 7 Sr, edges with 3 Sr and 1 Si, and corners with 7 Sr. Through its 4 O, Si shares edges with 5 Sr, and corners with 2 Sr.", "The formation energy is relative to fcc Sr (ferromagnetic in r²SCAN, unlike the real metal; the moments lower that metal by about 8 meV per Sr atom), diamond Si, O₂ molecules and solid Br₂.", "The relaxed crystal is itself among the listed phases, one built by analogy with a form of Ba₅SiO₄Br₆.", "No moments survive from a start with parallel spins.", "The band gap is direct, at Γ."]}, "run_times": {"relaxation_and_ground_state": ["The learned potential PET-MAD, first guess at the structure, which DFT may not use (32 atoms): 15 s on 4 vCPUs (AMD EPYC).", "r²SCAN single point, 2 runs (32 atoms): 18 s (12 k-points, spin-polarised) and 23 s (63 k-points) on 16 vCPUs (Intel Xeon).", "r²SCAN relaxation (32 atoms, 12 k-points, 5 steps): 20 s on 16 vCPUs (Intel Xeon).", "r²SCAN single point with band energies, 2 runs (32 atoms, 12 k-points): 16 s (bands at 5 k-points) and 42 s (bands at 62 k-points) on 16 vCPUs (Intel Xeon).", "Together these used 33 vCPU-minutes."]}}